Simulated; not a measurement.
{"formula": "Bi2Ge2S5", "space_group": "P-3m1", "property": "refractive index and optical absorption", "method": {"name": "r²SCAN with spin–orbit coupling, by independent particles, with the shift that would give HSE06's gap without the coupling, and without excitons, local fields or phonons", "program": "dft", "known_error": "In our tests it missed 15 measured gaps of compounds of Tl, Pb or Bi by 0.4 eV on average, mostly too low, and eight refractive indices were 4% too high."}, "notes": ["Each transition is smeared by 0.1 eV, which limits how well an onset is placed.", "Local fields would lower the index and the absorption most for light polarised perpendicular to its layers. In our tests on four layered semiconductors, that index less the one within the layers was 0.2 to 0.6 too high, so a large birefringence may be half the real one, and a small one many times too small or of the wrong sign.", "The remaining notes are on the crystal's structure and ground state.", "The ground state's two gaps alone don't show whether spin–orbit coupling has inverted the bands.", "Without spin–orbit coupling, the gap in r²SCAN+rVV10 of a compound of Pb, Bi or Po can be far wider than the real one, as it is in PbTe and Bi₂Te₃.", "With spin–orbit coupling a gap in r²SCAN+rVV10 is usually too narrow, unless the bands are inverted, so it needn't be nearer the real one than the gap without."], "caution": "Some of these results are doubtful; see the notes after them.", "structure": {"cell": {"a": 3.925, "c": 15.658}, "sites": [["Bi", "2c", 0, 0, 0.3153], ["Ge", "2d", "1/3", "2/3", 0.0971], ["S", "1a", 0, 0, 0], ["S", "2d", "1/3", "2/3", 0.4099], ["S", "2d", "1/3", "2/3", 0.8075]], "relaxed_in": "r²SCAN+rVV10", "starting_structure": "a calculated one, made by putting other elements into a structure from the Materials Project or the Crystallography Open Database and relaxing it with the learned potential PET-OMat"}, "values": {"refractive_index_at_long_wavelengths": 4.51, "electronic_permittivity": 20.4, "refractive_index_at_589_nm": 4.62, "refractive_index_at_589_nm_by_polarisation": {"across c": 4.55, "along c": 4.76}, "birefringence_at_long_wavelengths": 0.325, "birefringence_at_589_nm": 0.206, "abbe_number": null, "onset_of_direct_absorption_at_1_per_μm_eV": 0.8, "onset_above_band_gap_eV": 0.16, "onset_of_direct_absorption_at_10_per_μm_eV": 1.38, "direct_absorption_at_589_nm_per_μm": 42, "efficiency_of_an_ideal_solar_cell_0.5_μm_thick_by_direct_absorption_percent": 18.6}, "ground_state": {"method": "r²SCAN+rVV10", "program": "dft", "energy_above_hull_meV_per_atom": 85, "magnetic_order": "none"}, "notes_on_the_results": {"notes": ["Every transition is moved up by 0.22 eV, which without the coupling would make the least direct gap 1.03 eV, as in HSE06. The coupling narrows r²SCAN's least direct gap by 0.31 eV, to 0.50 eV, which the shift makes 0.72 eV. It narrows r²SCAN's band gap by 0.35 eV, and the same change turns the 0.98 eV in HSE06 into 0.64 eV.", "Some polarisation reaches 1 per μm at 0.79 eV, and at 0.87 eV all of them do, a spread of 0.08 eV. By axis, it is first reached at 0.79 eV across c and 0.87 eV along c.", "Up to 8 eV, the mean ε₂, smoothed, has peaks of 20 at 1.9 eV, 27 at 2.7 eV and 29 at 3.4 eV.", "Light of 589 nm lies above the direct gap, so the index there is the real part of a complex one, which we haven't tested and which can change fast with the wavelength. The mean index rises by 0.0189 from 656 to 486 nm, for an Abbe number of 191.7, which doesn't count, since the crystal absorbs at or near those wavelengths.", "Sunlight (AM1.5G) offers 61.2 mA/cm² above the band gap of 0.64 eV, of which a film 500 nm thick on a mirror, with no reflection at its front, absorbs 55.6. With only the radiative loss of a perfect absorber with that gap, a film's efficiency would be 18.6%.", "Without the coupling, by the same functional and shift, absorption would reach 1 per μm at 1.26 eV, which is 0.28 eV above its band gap of 0.98 eV; the spread between polarisations would be 0.27 eV; at 589 nm the absorption would be 32 per μm and the index 5.62; a film's efficiency would be 24.1%."]}, "run_times": {"this_property": ["r²SCAN single point, 2 runs (9 atoms): 2 s (72 k-points) and 5 s (225 k-points) on 4 vCPUs (AMD EPYC).", "r²SCAN single point with band energies, 3 runs (9 atoms, 144 k-points): from 4 s (bands at 15 k-points) to 10 s (bands at 96 k-points) on 4 vCPUs (AMD EPYC), summing to 19 s.", "HSE06 single point with band energies (9 atoms, 98 k-points, bands at 3 k-points): 34 s on 16 vCPUs (AMD EPYC).", "r²SCAN+SOC single point with band energies (9 atoms, 98 k-points, with a search for the band edges): 52 s on 16 vCPUs (AMD EPYC).", "r²SCAN+SOC ground state and band symmetries (9 atoms, 128 k-points): 29 s on 16 vCPUs (Intel Xeon).", "r²SCAN+SOC single point with independent-particle optics (9 atoms, 300 k-points, 2,400-point k-mesh for the optics, 80 empty bands): 7.8 min on 16 vCPUs (AMD EPYC).", "r²SCAN single point with independent-particle optics (9 atoms, 300 k-points, 2,400-point k-mesh for the optics, 40 empty bands): 37 s on 16 vCPUs (AMD EPYC).", "r²SCAN single point with independent-particle optics (9 atoms, 225 k-points, 40 empty bands): 71 s on 4 vCPUs (AMD EPYC).", "Together these used 2.9 vCPU-hours."]}}